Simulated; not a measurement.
{"formula": "Au7Zn2Al", "space_group": "C2/c", "property": "plasma frequency and Fermi velocity", "method": {"name": "r²SCAN", "program": "The DFT code and BoltzTraP2 26.3.1", "known_error": "In our tests on 28 metals, its plasma frequencies missed the measured ones by 13% in the median and were mostly too high, most of all in the magnets Fe and FeSn, at 1.7 and 2.6 times the measured."}, "notes": ["BoltzTraP2 interpolated the bands from 3473 irreducible k-points. The sums over the Fermi surface are at 300 K, without spin–orbit coupling. The plasma frequency is Drude's, unscreened. All electrons are taken to have one mean free path λ, which isn't calculated. Correlations that make electrons heavier are left out."], "structure": {"cell": {"a": 14.075, "b": 5.613, "c": 9.404, "beta": 116.35}, "sites": [["Au", "4e", 0, 0.1156, 0.25], ["Au", "8f", 0.0927, 0.3127, 0.569], ["Au", "8f", 0.1212, 0.185, 0.0222], ["Au", "8f", 0.1909, 0.4153, 0.3606], ["Zn", "8f", 0.2032, 0.051, 0.8227], ["Al", "4e", 0, 0.597, 0.25]], "relaxed_in": "r²SCAN", "starting_structure": "a calculated one from the Alexandria database"}, "values": {"plasma_frequency_eV": 5.98, "rms_fermi_velocity_1e5_m_per_s": 9.19, "resistivity_times_mean_free_path_1e-16_ohm_m2": 13.5, "lowest_plasma_frequency_eV": 5.72, "highest_plasma_frequency_eV": 6.47, "resistivity_times_mean_free_path_along_best_axis_1e-16_ohm_m2": 12.0, "resistivity_times_mean_free_path_along_worst_axis_1e-16_ohm_m2": 14.5}, "ground_state": {"method": "r²SCAN", "program": "dft", "energy_above_hull_meV_per_atom": 12, "magnetic_order": "none"}, "notes_on_the_results": {"notes": ["The plasma frequency is 6.47 eV at 25° from the normal to the ab plane, 5.72 along b and 5.72 along [10−1], with a root mean square of 5.98. On their own k-mesh, these sums have 0.27 states per eV and atom at the Fermi level.", "The resistivity times λ is 12.0 × 10⁻¹⁶ Ω m² at 19° from [101], 14.3 along b and 14.5 at 6° from [10−1], with a harmonic mean of 13.5."]}, "run_times": {"this_property": ["r²SCAN single point with band energies, 16 runs (20 atoms, 144 k-points): from 31 s (bands at 69 k-points) to 3.5 min (bands at 579 k-points) on 16 vCPUs, summing to 33 min.", "BoltzTraP2, band interpolation and Boltzmann transport, 4 runs (20 atoms, 8 bands): from 8 s (69 irreducible k-points) to 17 s (1,320 irreducible k-points) on 4 vCPUs (AMD EPYC), summing to 46 s.", "BoltzTraP2, band interpolation and Boltzmann transport (20 atoms, 8 bands, 3,473 irreducible k-points): 35 s on 32 vCPUs (AMD EPYC).", "Together these used 9.3 vCPU-hours."]}}